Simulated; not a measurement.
{"formula": "Co2PdNb4Se12", "space_group": "C2/m", "property": "Seebeck coefficient against doping and temperature", "of": {"carriers": "electrons"}, "method": {"name": "Boltzmann equation at a constant relaxation time, on r²SCAN's bands with spin–orbit coupling and without rVV10", "program": "The DFT code and BoltzTraP2 26.3.1", "known_error": "In our tests on six undoped semimetals at 300 K, it had the wrong sign in four, and missed the measured coefficients by 9 to 177 μV/K. In later tests with the DFT code on ScAs and WSi₂, whose bands overlap by over 1 eV, it had the right signs, and missed their small coefficients by up to 7 μV/K. In our tests on 18 doped crystals with gaps under 1 eV in r²SCAN, it missed 76 measured coefficients by 24 μV/K in the median, and nine in ten by under 100. Our checks add no k-points between the lines that a note describes, so a value can occasionally be off by several times what they show, above all where many bands cross near an edge, as in a supercell."}, "notes": ["Each mass is that of one parabolic band with as many electrons and the same conductivity or Seebeck coefficient. Those are of the electrons alone, and count the undoped crystal's own among them.", "While one sign of carrier conducts, the coefficient depends on how the relaxation time changes with energy, and not on its length. The second set of values has scattering in proportion to the density of states, which in doped crystals missed measurements by more, nearly always falling short, and sometimes had the wrong sign. Among undoped semimetals it had the measured sign in CoSi, NbP, NbAs, TaAs and ScAs, but on r²SCAN's bands not in Fe₂VAl.", "Doping only moves the Fermi level in the static crystal's bands, which is crude at 10²¹ per cm³. Phonon drag and polarons are left out, and whether the crystal can be so doped or so heated isn't calculated."], "caution": "Some of these results are doubtful; see the notes after them.", "values": {"net_doping_per_cm3": [1e+18, 1e+19, 1e+20, 1e+21], "seebeck_coefficient_microvolt_per_K": {"300 K": [-28, -29, -43, -26], "600 K": [-18, -18, -20, -39], "900 K": [-9, -9, -12, -43]}, "seebeck_coefficient_with_scattering_by_density_of_states_microvolt_per_K": {"300 K": [-48, -50, -62, 10], "600 K": [-65, -65, -63, 2], "900 K": [-66, -65, -62, -7]}, "seebeck_coefficient_by_axis_microvolt_per_K": {"best conducting": {"300 K": [null, null, null, -26], "600 K": [-21, -21, -23, -38], "900 K": [-14, -15, -16, -43]}, "second": {"300 K": [-16, -16, -13, -41], "600 K": [22, 22, 21, -52], "900 K": [55, 54, 49, -67]}, "third": {"300 K": [null, null, null, -4], "600 K": [null, null, null, null], "900 K": [null, null, null, null]}}, "conductivity_over_relaxation_time_1e18_per_ohm_m_s": {"300 K": [null, null, null, 28], "600 K": [22, 22, 23, 29], "900 K": [24, 24, 24, 31]}, "conductivity_over_relaxation_time_by_axis_1e18_per_ohm_m_s": {"best conducting": {"300 K": [null, null, null, 82], "600 K": [64, 65, 67, 85], "900 K": [69, 69, 70, 90]}, "second": {"300 K": [1.8, 1.8, 1.9, 1.5], "600 K": [1.8, 1.8, 1.8, 1.5], "900 K": [1.9, 1.9, 1.8, 1.8]}, "third": {"300 K": [null, null, null, 0.33], "600 K": [null, null, null, 0.4], "900 K": [null, null, null, null]}}, "undoped_seebeck_coefficient_microvolt_per_K": {"300 K": -27, "600 K": -18, "900 K": -9}, "undoped_seebeck_coefficient_with_scattering_by_density_of_states_microvolt_per_K": {"300 K": -48, "600 K": -65, "900 K": -66}, "undoped_seebeck_coefficient_by_axis_microvolt_per_K": {"best conducting": {"300 K": null, "600 K": -21, "900 K": -14}, "second": {"300 K": -16, "600 K": 22, "900 K": 55}, "third": {"300 K": null, "600 K": null, "900 K": null}}, "undoped_conductivity_over_relaxation_time_1e18_per_ohm_m_s": {"300 K": null, "600 K": 22, "900 K": 24}, "undoped_conductivity_over_relaxation_time_by_axis_1e18_per_ohm_m_s": {"best conducting": {"300 K": null, "600 K": 64, "900 K": 69}, "second": {"300 K": 1.8, "600 K": 1.8, "900 K": 1.9}, "third": {"300 K": null, "600 K": null, "900 K": null}}, "undoped_carriers_of_each_sign_per_cm3": {"300 K": 9.5e+19, "600 K": 1.9e+20, "900 K": 2.9e+20}, "fermi_level_above_the_conduction_band_bottom_eV": {"300 K": [0.04, 0.04, 0.06, 0.34], "600 K": [0.05, 0.05, 0.07, 0.33], "900 K": [0.07, 0.07, 0.09, 0.31]}, "conductivity_mass_in_electron_masses": {"300 K": [null, null, null, 1.0], "600 K": [0.38, 0.38, 0.4, 0.98], "900 K": [0.52, 0.52, 0.54, 0.95]}, "seebeck_mass_in_electron_masses": {"300 K": [1.4, 1.4, 1.2, 0.88], "600 K": [0.75, 0.74, 0.67, 0.67], "900 K": [0.57, 0.57, 0.54, 0.59]}, "highest_power_factor_over_relaxation_time_1e10_W_per_m_K2_s": {"300 K": null, "600 K": 4.3, "900 K": 5.8}, "doping_at_that_power_factor_per_cm3": {"300 K": null, "600 K": 1e+21, "900 K": 1e+21}, "seebeck_coefficient_at_that_power_factor_microvolt_per_K": {"300 K": null, "600 K": -39, "900 K": -43}, "overlap_of_these_bands_eV": 0.07}, "structure": {"cell": {"a": 13.027, "b": 3.409, "c": 19.236, "beta": 108.44}, "sites": [["Co", "4i", 0.2287, 0, 0.2828], ["Pd", "2a", 0, 0, 0], ["Nb", "4i", 0.2579, 0, 0.5947], ["Nb", "4i", 0.3784, 0, 0.8503], ["Se", "4i", 0.0369, 0, 0.8831], ["Se", "4i", 0.1284, 0, 0.453], ["Se", "4i", 0.1926, 0, 0.0733], ["Se", "4i", 0.1868, 0, 0.7648], ["Se", "4i", 0.378, 0, 0.3902], ["Se", "4i", 0.4019, 0, 0.7193]], "relaxed_in": "r²SCAN+rVV10", "starting_structure": "a calculated one from the Materials Project"}, "ground_state": {"method": "r²SCAN+rVV10", "program": "dft", "energy_above_hull_meV_per_atom": 0, "magnetic_order": "none"}, "notes_on_the_results": {"notes": ["The undoped crystal's own electrons and holes change the coefficient by 10 μV/K or more up to 10²⁰ per cm³ at 300 K, up to 10²⁰ at 600 K and up to 10²⁰ at 900 K, and the second set's often at heavier doping and lower temperature too. Those values hang on the overlap, and on giving electrons and holes the same relaxation time. r²SCAN can close a real gap.", "The bands have an overlap of 0.07 eV, against an overlap of 0.07 eV without spin–orbit coupling. A narrow gap or an overlap can change much with the method, and these results with it.", "The sums count the calculated bands' states within 1.2 eV of the band edges, with BoltzTraP2's limit on the Fermi function's argument (fd._FD_XMAX) set to 60. For the second set, our script finds the mean squared velocity at each energy in bins of 0.005 meV, on up to eight randomly shifted k-meshes.", "BoltzTraP2 interpolated the bands from 2,717 k-points that symmetry leaves distinct, and misses further points near the edges by about 2 meV. The crystal's lattice planes lie up to 18.2 Å apart, so each k-point near a band edge was put on a line of 16 across the zone, at right angles to those planes. As a check, the sums were repeated with lines of half as many, and with a Fourier series that is smoother from one line to the next, and on a coarser mesh of the interpolated bands, each time with other random shifts. That changes the given tables of Seebeck coefficients and conductivities by 5% or less, with a coefficient's size taken as at least 86 μV/K and at most 500. Any that it changes by over 5%, or doesn't give, is null, as is an axis's coefficient wherever its conductivity is. So is any mass or power factor that rests on one, or itself changes by over 10%, or whose best doping isn't settled.", "If the real crystal has a gap, even HSE06 may leave it too narrow or closed, since the structure was relaxed without one, which can move the bonds that set it.", "The undoped values hang on the overlap, and the coefficient above all on the assumption that electrons and holes have the same relaxation time.", "The values without an axis are for grains of all orientations side by side. In so low a symmetry the axes are the conductivity's principal ones, which are found anew at each doping and temperature. It can conduct under 5% as well along the second and along the third as it does at best, so the coefficient there is of little use, and a few carriers of the other sign can set it.", "The highest power factor is sought among the dopings of 10¹⁷ to 10²¹ per cm³ that give the coefficient the carriers' own sign, and leave the Fermi level within 0.5 eV of the overlap. At 600 and 900 K it is still rising at one of those limits. At 600 and 900 K its coefficient is under 100 μV/K in size, so the carriers' own conduction of heat would leave a poor thermoelectric.", "The remaining notes are on the crystal's structure and ground state.", "The ground state's bands, in r²SCAN+rVV10, touch or overlap only slightly, and that functional can close a real gap."]}, "run_times": {"this_property": ["r²SCAN single point (19 atoms, 40 k-points): 32 s on 4 vCPUs (Intel Xeon).", "r²SCAN single point (19 atoms, 216 k-points): 43 s on 16 vCPUs (Intel Xeon).", "r²SCAN single point with band energies, 3 runs (19 atoms, 144 k-points): from 18 s (bands at 38 k-points) to 37 s (bands at 177 k-points) on 16 vCPUs (AMD EPYC), summing to 80 s.", "r²SCAN+SOC single point with band energies, 6 runs (19 atoms, 144 k-points): from 83 s (bands at 34 k-points) to 3.0 min (bands at 134 k-points) on 16 vCPUs, summing to 14 min.", "r²SCAN+SOC single point with band energies, 16 runs (19 atoms, 144 k-points): from 2.5 min to 17 min (both of those: bands at 131 k-points) on 16 vCPUs (Intel Xeon), summing to 2.1 h.", "BoltzTraP2, band interpolation and Boltzmann transport, 3 runs (19 atoms, 18 bands, 2,717 irreducible k-points): 2.2 to 3.1 min each on 16 vCPUs, summing to 7.8 min.", "BoltzTraP2, band interpolation and Boltzmann transport (19 atoms, 18 bands, 1,369 irreducible k-points): 64 s on 4 vCPUs (AMD EPYC).", "Together these used 40 vCPU-hours."]}}